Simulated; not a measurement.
{"step": "chain-C6* → CCCCC* + C*", "abbreviations": {"chain-C6": "a chain of bare carbon atoms, C6"}, "face": "Ir(111)", "about": "Part of a survey of atoms and small clusters of C, B, Si and P, some with N or O, which a precursor or co-reactant might leave in the thermal atomic layer deposition of Ir on itself. The slab was cut from the crystal at rev-vdW-DF2's lattice (a = 3.859 Å), and is 11.1 Å thick, with its lowest 67% of atoms held. In rev-vdW-DF2's tests of this slab with Cl, CO and an adatom, a finer k-mesh than the energies' moved an energy of adsorption by up to 0.02 eV (1.0%), a wider cell (where the site was the same) by 0.05 eV (2.3%), and more held layers by 0.06 eV (2.9%), where the percentages are of those energies' mean size.", "method": "Plane-wave PAW DFT in our DFT code. rev-vdW-DF2 made the structures and vibrations, from starts that learned potentials proposed, and r²SCAN+rVV10, optB88-vdW and RPBE are single points on those structures. optB88-vdW is close kin to rev-vdW-DF2, so their agreement shows little, and RPBE has no dispersion, so it binds large fragments too weakly. A star marks what is adsorbed. Each fragment is alone in its cell on a clean face, where a film that grows is crowded and rough. Energies are electronic, with no zero-point energy unless they say so. The slab is Ir96, with its lowest 64 atoms held, in a cell of 1.03 nm² by 27.5 Å, with a dipole correction. Its k-mesh is 2×2 shifted for structures and 3×3 shifted for energies, which are extrapolated from a Gaussian smearing of 0.2 eV. Each energy had a search for lower electronic states. rev-vdW-DF2's also tested for a magnet, and the other methods have spin only where it found one. Wavenumbers are with the slab held still, so by the reduced mass the stretch of a bond to one of its atoms is too low, by up to about half where that atom is much the lighter. Reactants and products are each at their lowest found, and apart, from runs that aren't among those timed here. Atoms count as bonded within 1.22 times the sum of their covalent radii plus 0.1 Å, and hollows of different stacking aren't told apart.", "search": "The learned potential PET-MAD began 18 scans and 40 guesses with the bonds half made, and refined the lowest, which it also tried at 24 other places. Another learned potential climbed from 32 copies of the lowest tops. DFT tried 4 of the lowest paths, and a lower one may exist. Moves between sites and conformers are taken to be faster than the step. One calculator jumped between all these structures, which is the likely cause of any warning on its trajectory's energy.", "known_errors": ["Against 15 barriers of small molecules on Ru, Rh, Ir and NiAl, derived from measurements (three are those of functionals that match molecular beams, one of them RPBE), the mean absolute error was 0.41 eV (46% of the mean size) in rev-vdW-DF2, 0.50 (55%) in r²SCAN+rVV10, 0.35 (39%) in optB88-vdW and 0.16 (18%) in RPBE. On average rev-vdW-DF2 put the 7 from the gas 0.56 eV (77%) too low, the 5 splittings on the surface 0.29 eV (31%) too low and the 3 recombinations 0.28 eV (22%) too high. In rev-vdW-DF2, 29 differences between them of over 0.2 eV (0.87 on average) were 58% off, and 86% had the right sign. So rev-vdW-DF2 missed our pass mark (0.2 eV and 25%, with differences under 50% off and 85% right in sign). RPBE met it. Trends between faces are barely tested. No measured case had a halogen, a precursor or a large ligand, or was on Mo or a silicide.", "No measured case had B, Si, P, a bare cluster or a C–C scission, and the error in an energy of formation grows with each atom.", "A random 162 steps were searched again on PET-MAD alone, about three times as hard and from another seed. In rev-vdW-DF2 its top was over 0.1 eV lower (about 14% of a typical barrier) in 24, and that much higher in 11. Only 10 of the lower ones were converged saddles that lead to the products, and those were at most 0.5 eV lower.", "As a test of the program alone, VASP made r²SCAN+rVV10 single points on the same structures for 1099 steps of smaller fragments without spin. Its barriers differed from our DFT code's by a mean 0.004 eV (0.6% of their mean size), and by at most 0.03."], "outcome": "The top is a saddle that was converged on DFT's forces, with a negative curvature along its mode. DFT relaxations from its two sides gave the structures before and after it. Those could stop at 0.05 eV/Å, so either may be a shelf and no true minimum.", "top_above_the_reactants_eV": {"rev-vdW-DF2": 1.43, "r²SCAN+rVV10": 1.43, "optB88-vdW": 1.51, "RPBE": 1.54, "range": "0.11 eV, 7% of their mean size (0.08 eV without RPBE)"}, "reaction_energy_eV": {"rev-vdW-DF2": -0.01, "r²SCAN+rVV10": -0.15, "optB88-vdW": 0.09, "RPBE": 0.13, "range": "0.28 eV, of values near zero (0.24 eV without RPBE)", "signs": "differ"}, "rates": {"about": "By transition-state theory, at kT/h over the highest in free energy of the top and the two sides, with no tunnelling, diffusion or count of equivalent paths. Where two fragments meet, a constant is per site, and is to be multiplied by both coverages. The adsorbate's atoms vibrate harmonically on a rigid slab, with imaginary modes and those under 50 cm⁻¹ raised to that, which understates the entropy of what is loosely bound.", "°C": [200, 300, 400], "forward": {"rev-vdW-DF2_zero_point_change_to_the_top_eV": -0.08, "rev-vdW-DF2_prefactor_over_the_top_at_300_°C_per_s": "9.1e+12", "log10_rate_constant_per_s": {"rev-vdW-DF2": [-1.5, 1.0, 2.9], "r²SCAN+rVV10": [-1.5, 1.1, 2.9], "optB88-vdW": [-2.4, 0.3, 2.3], "RPBE": [-2.7, 0.1, 2.0], "range": [1.2, 1.0, 0.9], "range_without_RPBE": [0.9, 0.8, 0.6]}}, "backward": {"rev-vdW-DF2_zero_point_change_to_the_top_eV": -0.03, "rev-vdW-DF2_prefactor_over_the_top_at_300_°C_per_s": "6.7e+12", "log10_rate_constant_per_s": {"rev-vdW-DF2": [-2.3, 0.4, 2.3], "r²SCAN+rVV10": [-3.8, -0.8, 1.2], "optB88-vdW": [-2.0, 0.6, 2.4], "RPBE": [-2.0, 0.7, 2.5], "range": [1.8, 1.5, 1.3], "range_without_RPBE": [1.8, 1.4, 1.2]}}}, "in_rev-vdW-DF2": {"apart": {"chain-C6*": "C to 3 Ir (×2); C to 1 Ir (×2)", "C*": "C to 3 Ir", "CCCCC*": "C to 3 Ir (×2); C to 1 Ir (×2)"}, "along_the_path": {"before": {"eV_against_the_top_on_the_structures_mesh": -0.9, "parting_C1–C2_Å": 1.37, "bonded": "C to 3 Ir (×2); C to 2 Ir; C to 1 Ir (×2)"}, "top": {"eV_against_the_top_on_the_structures_mesh": 0.0, "parting_C1–C2_Å": 1.95, "bonded": "C to 3 Ir (×2); C to 2 Ir; C to 1 Ir"}, "after": {"eV_against_the_top_on_the_structures_mesh": -1.13, "parting_C1–C2_Å": 2.99, "bonded": "C to 3 Ir (×3); C to 1 Ir"}}, "at_the_top": {"bonds_to_the_slab_Å": {"C1–Ir(s)": [1.94, 1.95, 2.08], "C2–Ir(s)": [1.99, 2.2], "C3–Ir(s)": [2.27], "C6–Ir(s)": [2.01, 2.1, 2.11]}, "own_bonds_Å": {"C2–C3": 1.32, "C3–C4": 1.33, "C4–C5": 1.28, "C5–C6": 1.36}, "bader_charge_e": -1.07, "bader_charges_e": {"C1": -0.42, "C2": -0.18, "C3": -0.12, "C4": 0.06, "C5": -0.11, "C6": -0.31}, "work_function_eV": {"clean": 5.75, "with_it": 5.58}, "d_band_centre_of_the_bonded_atoms_when_clean_eV": -2.13, "largest_move_of_a_slab_atom_Å": 0.21, "wavenumbers_cm-1": "423i 121 205 242 289 310 333 353 364 387 425 452 514 572 969 1262 1684 1734", "structure_Å": "C1 0.00 0.00 1.18; C2 -0.73 -1.74 1.67; C3 -0.08 -2.71 2.29; C4 0.92 -3.40 2.81; C5 1.91 -4.11 2.40; C6 2.56 -4.72 1.38; Ir(s) 1.32 -0.80 0.01; Ir(s) -0.17 1.63 0.11; Ir(s) -1.65 -0.79 0.18; Ir(s) -0.21 -3.17 0.07; Ir(s) 3.94 -5.52 0.16; Ir(s) 2.59 -3.11 0.02; Ir(s) 1.15 -5.52 0.04"}}, "run_times": ["a search for a fragment's poses with the learned potential PET-MAD (102 atoms): 846 s on 16 vCPUs (Intel Xeon).", "a search for a step's saddles with the learned potential PET-MAD (102 atoms): 749 s on 16 vCPUs (AMD EPYC).", "rev-vdW-DF2 search for a saddle and its ends in our DFT code, with the learned potential PET-MAD choosing the steps, 2 runs (102 atoms): 1,640 to 3,753 s each on 16 vCPUs (Intel Xeon).", "rev-vdW-DF2 relaxation of a slab in our DFT code (96 atoms): 58 s on 16 vCPUs (AMD EPYC).", "rev-vdW-DF2 single point on a slab in our DFT code, with a search for lower electronic states, 3 runs (96 to 102 atoms): 30 to 674 s each on 16 vCPUs (AMD EPYC, Intel Xeon).", "r²SCAN+rVV10 single point on a slab in our DFT code, with a search for lower electronic states, 2 runs (96 to 102 atoms): 206 to 242 s each on 16 vCPUs (AMD EPYC).", "optB88-vdW single point on a slab in our DFT code, with a search for lower electronic states, 2 runs (96 to 102 atoms): 52 to 176 s each on 16 vCPUs (AMD EPYC, Intel Xeon).", "RPBE single point on a slab in our DFT code, with a search for lower electronic states, 2 runs (96 to 102 atoms): 39 to 201 s each on 16 vCPUs (AMD EPYC, Intel Xeon).", "searches for saddles and their ends with a learned potential, and not DFT (102 atoms): 5 s on one shared H100.", "rev-vdW-DF2 force constants of an adsorbate by finite differences in our DFT code (102 atoms): 1,812 s on 16 vCPUs (Intel Xeon)."]}